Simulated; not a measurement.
{"material": "amorphous Nb₀.₆Ga₀.₄O₂.₁ on 4H-SiC", "family": "amorphous insulators on GaN and silicon carbide", "design": {"channel": "4H-SiC", "host": "Nb", "guest": "Ga", "share": 0.4, "nitrogen": 0}, "what": "one cell of amorphous Nb₀.₆Ga₀.₄O₂.₁", "formula": "Ga14Nb20O71", "method": "Quenched from the melt with the learned potential PET-MAD, which also gave the vibrations, and relaxed with its cell in r²SCAN (our DFT code). The gap with vibrations is from one snapshot, so its difference from the gap at rest is noisy. A gap is at Γ. It passes over one filled level for every 20 anions, and up to as many empty ones that are spread over fewer than ten atoms. The number of empty levels that are passed over is 1 in r²SCAN, 1 in HSE06, and in dielectric-dependent PBE0 1 at rest and 4 in the snapshot. So those four gaps may not all end on the same level. With 1 empty level passed over in each, and the same filled ones, the gaps would be 3.55, 4.63, 5.46 and 4.80 eV. Our DFT code is version 0.2.0, and VASP is version 6.6.1, in our patched build r10. PET-MAD gives forces in two ways, as the gradient of its energy and by a quicker direct prediction, which needn't agree with it. This cell was quenched with the gradient, and the glasses in the method's own check against measurements with the direct forces. The optical permittivity is from r²SCAN in VASP.", "check_against_measurements": {"summary": "Barriers for holes were compared with 18 photoemission values from three groups, mostly of simple oxides on GaN. A change of insulator within one group's values was 0.63 eV off, against 1.03 eV for predicting no change, but among the metal oxides alone it was hardly better than predicting no change. Barriers for electrons failed the same check (1.6 eV off, no better than no change), and oxynitrides, the interface's own dipole and the other properties are unchecked.", "properties": {"barrier for holes": {"bar": "missed, with an error in a change of 0.63 eV, where 0.5 was allowed and predicting no change gives 1.03", "least_change_taken_as_resolved": "0.65 eV"}}, "failed": {"barrier for electrons": "an error in a change of 1.63 eV, against a bar of 0.50 and 1.60 for predicting no change"}}, "known_limit": "Against 12 measured cases on GaN and SiC, ten of this method's conduction edges were within about 0.8 eV, as often high as low. MgO's was about 3 eV too low, and that of an oxide of Al and Ti 1.5 eV too high. So a change in the barrier for electrons between insulators was no better than predicting none.", "caveats": ["By our own rule, a cell is partly crystallised if its cations' strongest Bragg peak is over half a perfect crystal's. Glassy ones have 0.15 to 0.4 of it, and some lie between.", "The hybrid's gaps of these glasses can miss those of real films by about 2 eV either way. Silica's is 9.9 eV against a measured 8.9 (Afanas'ev and Stesmans, 2000), and MgO's barriers on GaN are 2.3 eV for holes and 0.1 for electrons, against a measured 1.2 and 2.8 (Supardan and colleagues, 2019)."], "quench_ps": 14.4, "partly_crystallised": false, "density_g_cm3": 4.246, "optical_permittivity_zz": 3.885, "gap_ev": {"r2scan": 3.552, "hse06": 4.625, "dielectric_dependent_pbe0": 5.463, "dielectric_dependent_pbe0_with_vibrations": 5.219}, "cations": {"Ga": {"anions_around": 4.429, "median_bond_angstrom": 1.871}, "Nb": {"anions_around": 5.15, "median_bond_angstrom": 1.92}}, "largest_force_left_ev_angstrom": 0.048, "structure_from_learned_potential": {"lattice_angstrom": [[11.646, 0.0, 0.0], [0.0, 11.646, 0.0], [0.0, 0.0, 11.646]], "sites_fractional": [["O", 0.0032, 0.5324, 0.3266], ["Ga", 0.4942, 0.5217, 0.5388], ["Nb", 0.5061, 0.0371, 0.3148], ["O", 0.5129, 0.4185, 0.4248], ["Ga", 0.7949, 0.8001, 0.8706], ["Ga", 0.6591, 0.7437, 0.3601], ["O", 0.0937, 0.7184, 0.837], ["O", 0.8259, 0.1828, 0.809], ["O", 0.8131, 0.5991, 0.147], ["O", 0.4451, 0.8995, 0.6232], ["O", 0.0437, 0.1442, 0.1496], ["O", 0.4439, 0.075, 0.8409], ["O", 0.3939, 0.8503, 0.8524], ["Nb", 0.5103, 0.9531, 0.7663], ["O", 0.1386, 0.8809, 0.6589], ["Nb", 0.328, 0.8883, 0.001], ["Ga", 0.9363, 0.9787, 0.3284], ["Nb", 0.502, 0.4826, 0.2683], ["Ga", 0.6283, 0.8716, 0.106], ["Ga", 0.1714, 0.2231, 0.1712], ["O", 0.6076, 0.0539, 0.6701], ["O", 0.2844, 0.241, 0.0662], ["O", 0.8568, 0.6561, 0.9204], ["O", 0.075, 0.9809, 0.4223], ["O", 0.4524, 0.1836, 0.2824], ["Ga", 0.2088, 0.0215, 0.343], ["Nb", 0.5019, 0.7043, 0.9018], ["O", 0.1882, 0.9245, 0.9258], ["O", 0.9334, 0.4401, 0.5767], ["O", 0.081, 0.7559, 0.36], ["O", 0.9562, 0.8696, 0.2122], ["O", 0.4087, 0.2254, 0.5284], ["O", 0.1606, 0.5515, 0.0057], ["O", 0.9758, 0.4761, 0.8861], ["O", 0.7743, 0.4327, 0.4137], ["Nb", 0.8275, 0.8577, 0.5671], ["O", 0.5964, 0.0885, 0.4372], ["Nb", 0.4119, 0.8225, 0.4853], ["Nb", 0.8479, 0.5215, 0.3015], ["O", 0.2603, 0.767, 0.091], ["O", 0.1976, 0.6156, 0.2306], ["O", 0.3401, 0.2826, 0.8378], ["O", 0.7643, 0.8438, 0.0225], ["Nb", 0.0821, 0.8882, 0.8047], ["Nb", 0.9343, 0.1283, 0.7097], ["O", 0.2081, 0.2973, 0.6382], ["O", 0.5272, 0.6796, 0.7444], ["O", 0.5248, 0.271, 0.6981], ["O", 0.7499, 0.4058, 0.9721], ["Nb", 0.3644, 0.3159, 0.6802], ["O", 0.9353, 0.2678, 0.9977], ["O", 0.9632, 0.7838, 0.5611], ["O", 0.1867, 0.9246, 0.2193], ["O", 0.6134, 0.4044, 0.1868], ["O", 0.6494, 0.5377, 0.5932], ["Nb", 0.7711, 0.4181, 0.584], ["O", 0.8246, 0.915, 0.4211], ["Ga", 0.7593, 0.5602, 0.0023], ["Nb", 0.3927, 0.1893, 0.9642], ["O", 0.258, 0.8036, 0.4756], ["O", 0.675, 0.779, 0.5223], ["O", 0.7468, 0.188, 0.1017], ["Nb", 0.1611, 0.4722, 0.3023], ["O", 0.4548, 0.6714, 0.5127], ["O", 0.0091, 0.7122, 0.0863], ["O", 0.7208, 0.2616, 0.5648], ["O", 0.7823, 0.4069, 0.7413], ["O", 0.3918, 0.4659, 0.6466], ["O", 0.0531, 0.0605, 0.7834], ["O", 0.5258, 0.2553, 0.0045], ["Ga", 0.6601, 0.3116, 0.0682], ["Nb", 0.8922, 0.2154, 0.1667], ["Nb", 0.1129, 0.7819, 0.2129], ["O", 0.5685, 0.6176, 0.3093], ["O", 0.3763, 0.6232, 0.9377], ["O", 0.7099, 0.8061, 0.2243], ["O", 0.8748, 0.364, 0.216], ["O", 0.9287, 0.8811, 0.8411], ["O", 0.8532, 0.001, 0.6413], ["O", 0.8004, 0.6572, 0.3671], ["O", 0.9877, 0.1895, 0.5521], ["O", 0.7728, 0.7614, 0.7147], ["O", 0.3666, 0.033, 0.0481], ["Nb", 0.5832, 0.1795, 0.5774], ["Ga", 0.8479, 0.7676, 0.1436], ["Ga", 0.65, 0.6874, 0.651], ["Nb", 0.888, 0.3397, 0.8702], ["O", 0.6219, 0.8738, 0.8441], ["O", 0.5778, 0.0024, 0.179], ["O", 0.3197, 0.4089, 0.328], ["O", 0.8748, 0.1156, 0.2929], ["O", 0.4927, 0.8176, 0.041], ["O", 0.2227, 0.1788, 0.3201], ["Ga", 0.2902, 0.6054, 0.077], ["Ga", 0.353, 0.2612, 0.3797], ["O", 0.1253, 0.3757, 0.1892], ["O", 0.5243, 0.8541, 0.3653], ["Ga", 0.1035, 0.8395, 0.5033], ["O", 0.3591, 0.9874, 0.3873], ["Nb", 0.0557, 0.3282, 0.5795], ["Nb", 0.0331, 0.6195, 0.9443], ["O", 0.1244, 0.392, 0.4477], ["O", 0.6231, 0.6286, 0.9684], ["O", 0.9985, 0.2942, 0.7435], ["O", 0.4034, 0.5297, 0.1522]]}, "structure_after_r2scan": {"lattice_angstrom": [[11.551, -0.034, 0.014], [-0.034, 11.487, 0.037], [0.014, 0.037, 11.703]], "sites_fractional": [["O", 0.0, 0.5299, 0.3275], ["Ga", 0.4936, 0.5132, 0.5287], ["Nb", 0.5085, 0.0357, 0.3176], ["O", 0.5039, 0.398, 0.422], ["Ga", 0.79, 0.8034, 0.8688], ["Ga", 0.6568, 0.7421, 0.3595], ["O", 0.0983, 0.7231, 0.8434], ["O", 0.8285, 0.1882, 0.8056], ["O", 0.8086, 0.5984, 0.1479], ["O", 0.4415, 0.8956, 0.6247], ["O", 0.0532, 0.1444, 0.1479], ["O", 0.4372, 0.0708, 0.8429], ["O", 0.3884, 0.8435, 0.85], ["Nb", 0.5055, 0.9493, 0.7676], ["O", 0.1387, 0.8782, 0.6572], ["Nb", 0.3254, 0.8924, 0.9976], ["Ga", 0.9363, 0.9823, 0.3322], ["Nb", 0.4973, 0.478, 0.2628], ["Ga", 0.6244, 0.8722, 0.1037], ["Ga", 0.1801, 0.2269, 0.18], ["O", 0.6091, 0.0482, 0.6739], ["O", 0.2946, 0.2514, 0.0755], ["O", 0.8534, 0.6587, 0.9223], ["O", 0.0742, 0.9827, 0.427], ["O", 0.4575, 0.1845, 0.2859], ["Ga", 0.211, 0.0254, 0.351], ["Nb", 0.4965, 0.6993, 0.9012], ["O", 0.189, 0.9371, 0.9182], ["O", 0.9346, 0.4423, 0.5661], ["O", 0.0751, 0.7551, 0.3607], ["O", 0.9534, 0.8757, 0.2133], ["O", 0.4138, 0.2141, 0.5349], ["O", 0.153, 0.5483, 0.0122], ["O", 0.9764, 0.4821, 0.8774], ["O", 0.7644, 0.4295, 0.41], ["Nb", 0.8235, 0.8561, 0.5661], ["O", 0.6014, 0.0839, 0.4401], ["Nb", 0.4101, 0.8195, 0.486], ["Nb", 0.8424, 0.5198, 0.3011], ["O", 0.2512, 0.7721, 0.0839], ["O", 0.1988, 0.6214, 0.2307], ["O", 0.3424, 0.2839, 0.8408], ["O", 0.7622, 0.8479, 0.0214], ["Nb", 0.0817, 0.8918, 0.8014], ["Nb", 0.9322, 0.1333, 0.6983], ["O", 0.2133, 0.2828, 0.6365], ["O", 0.5249, 0.6708, 0.7468], ["O", 0.5337, 0.2712, 0.6989], ["O", 0.7516, 0.4037, 0.9701], ["Nb", 0.3695, 0.3084, 0.6818], ["O", 0.9437, 0.2728, 0.9946], ["O", 0.9595, 0.7804, 0.5621], ["O", 0.1889, 0.9267, 0.2277], ["O", 0.6102, 0.3999, 0.1815], ["O", 0.6461, 0.5328, 0.5864], ["Nb", 0.7743, 0.4159, 0.5813], ["O", 0.8211, 0.9154, 0.4203], ["Ga", 0.7553, 0.5601, 0.0041], ["Nb", 0.3931, 0.1916, 0.9682], ["O", 0.2557, 0.7985, 0.4746], ["O", 0.6707, 0.7766, 0.5216], ["O", 0.7571, 0.1809, 0.099], ["Nb", 0.1587, 0.4787, 0.3092], ["O", 0.4513, 0.6659, 0.5136], ["O", 0.0042, 0.716, 0.0886], ["O", 0.7321, 0.2536, 0.5693], ["O", 0.7846, 0.4158, 0.7373], ["O", 0.3911, 0.4588, 0.64], ["O", 0.0522, 0.0654, 0.7689], ["O", 0.5341, 0.2471, 0.0014], ["Ga", 0.6664, 0.3047, 0.0693], ["Nb", 0.9017, 0.2175, 0.1649], ["Nb", 0.1097, 0.7858, 0.2147], ["O", 0.5687, 0.6057, 0.3222], ["O", 0.3685, 0.6184, 0.9379], ["O", 0.7043, 0.8021, 0.2209], ["O", 0.8726, 0.3675, 0.2097], ["O", 0.9266, 0.8831, 0.8367], ["O", 0.8509, 0.0031, 0.637], ["O", 0.8, 0.6589, 0.3663], ["O", 0.9923, 0.1963, 0.5448], ["O", 0.7677, 0.7602, 0.7132], ["O", 0.3624, 0.0362, 0.0539], ["Nb", 0.5887, 0.1747, 0.5795], ["Ga", 0.8459, 0.7706, 0.1427], ["Ga", 0.6449, 0.6821, 0.6494], ["Nb", 0.8887, 0.3418, 0.8687], ["O", 0.6184, 0.8689, 0.8456], ["O", 0.5771, 0.0027, 0.1801], ["O", 0.3243, 0.4131, 0.3139], ["O", 0.8831, 0.1248, 0.297], ["O", 0.4872, 0.8193, 0.0381], ["O", 0.2297, 0.1846, 0.329], ["Ga", 0.2845, 0.6075, 0.0784], ["Ga", 0.3683, 0.2716, 0.3862], ["O", 0.1191, 0.3737, 0.2034], ["O", 0.521, 0.8492, 0.3628], ["Ga", 0.101, 0.8363, 0.5037], ["O", 0.3613, 0.9868, 0.3939], ["Nb", 0.0638, 0.3334, 0.5821], ["Nb", 0.0303, 0.6225, 0.9461], ["O", 0.1444, 0.4166, 0.4631], ["O", 0.617, 0.6248, 0.9725], ["O", 0.0026, 0.3022, 0.7377], ["O", 0.4092, 0.5444, 0.1501]]}, "run_times": ["r²SCAN and HSE06 on the channel's crystal in our DFT code (8 atoms): 8 s on 16 vCPUs (Intel Xeon).", "melt and quench of the insulator on the channel with PET-MAD, 10 runs (279 atoms): 1,047 to 1,952 s each on 16 vCPUs (AMD EPYC, Intel Xeon).", "r²SCAN relaxation of the stack in our DFT code, 10 runs (375 atoms): 314 to 676 s each on 16 vCPUs (AMD EPYC, Intel Xeon).", "melt, quench and vibrations of the glass with PET-MAD, on its energy's gradient, 6 runs (105 atoms): 4,469 to 4,673 s each on 4 vCPUs (AMD EPYC).", "r²SCAN relaxation of the glass in our DFT code, 6 runs (105 atoms): 215 to 666 s each on 16 vCPUs (AMD EPYC, Intel Xeon).", "levels of the glass in our DFT code, once with HSE06 and twice with dielectric-dependent PBE0, 6 runs (105 atoms): 291 to 529 s each on 16 vCPUs (AMD EPYC, Intel Xeon)."]}